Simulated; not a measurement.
{"formula": "Y2ScC2", "space_group": "C2/m", "property": "orbital make-up of the electronic states", "method": {"name": "r²SCAN, with Löwdin's projections of the states", "program": "our DFT code", "known_error": "In our tests on 61 crystals, our DFT code and VASP agreed within 0.05 eV on a centre and 1 point on a share nine times in ten, but another choice of orbitals often changes a share by 10 to 60% of itself, and typically moves a centre by 0.1 eV, or by 0.3 for an early metal's d and 0.7 for a metal's p."}, "notes": ["Our DFT code projects the states on free atoms' orbitals, made orthogonal by Löwdin's method, and our own script averages over energy, so counts and shares are approximate.", "A shell's centre is the mean energy of the middle 80% of its filled states, over all its element's atoms, and its marks are the means around their 10% and 90% points. Its count includes its share of the bonds, so a formally empty shell has one too.", "Energies are from the valence-band top, and states are counted down to −17 eV. A shell may have gaps between its marks, so its centre is a mean and needn't be a level. Weight in a distant band can pull a mark far out, and the centre too.", "The shares of the highest filled and the lowest empty state are means over any states that are degenerate with them. Those within 0.3 eV can differ, since a flatter band nearby can outweigh that state.", "The rest of the states lies in shells that aren't named, such as most elements' outer s, or in no orbital, as between the atoms. Most metals' empty p shells aren't projected on, so their neighbours' counts and shares take in part of that weight.", "The d shells of Y and Sc are wide enough to take in part of the neighbours' states, so their weight in the filled states can be too high.", "The remaining notes are on the crystal's structure and ground state.", "In an intermetallic compound, boride, carbide or silicide of a transition metal, the gap in r²SCAN can be too wide as well as too narrow.", "r²SCAN can choose the wrong magnetic order, or give one to a crystal that really has none."], "structure": {"cell": {"a": 11.383, "b": 5.067, "c": 7.141, "beta": 112.91}, "sites": [["Y", "4i", 0.0155, 0, 0.239], ["Y", "4i", 0.3331, 0, 0.9228], ["Sc", "4i", 0.3546, 0, 0.395], ["C", "4i", 0.1752, 0, 0.1021], ["C", "4i", 0.4935, 0, 0.7276]], "relaxed_in": "r²SCAN", "starting_structure": "a calculated one from the Alexandria database"}, "values": {"filled_shells": {"Y 4d": {"electrons_per_atom": 1.9, "centre_eV": null, "lower_mark_eV": null, "upper_mark_eV": -0.5}, "Sc 3d": {"electrons_per_atom": 1.6, "centre_eV": null, "lower_mark_eV": null, "upper_mark_eV": -0.4}, "C 2p": {"electrons_per_atom": 3.4, "centre_eV": -1.37, "lower_mark_eV": -2.7, "upper_mark_eV": -0.6}}, "shares_within_0.3_eV_of_the_valence_band_top_percent": {"C 2p": 38, "Y 4d": 28, "Sc 3d": 18, "the rest": 16}, "shares_within_0.3_eV_of_the_conduction_band_bottom_percent": {"Y 4d": 50, "Sc 3d": 29, "C 2p": 8, "the rest": 14}, "shares_of_the_highest_filled_state_percent": {"C 2p": 54, "Sc 3d": 24, "Y 4d": 12, "the rest": 10}, "shares_of_the_lowest_empty_state_percent": {"Y 4d": 73, "Sc 3d": 25, "C 2p": 1, "the rest": 1}}, "ground_state": {"method": "r²SCAN", "program": "our DFT code", "energy_above_hull_meV_per_atom": 73, "magnetic_order": "antiferromagnetic"}, "notes_on_the_results": {"notes": ["Part of Y 4d lies far down, among the s bands, which pull its lower mark down to −8.0 eV, and can pull its centre too, which comes out at −2.05 eV, so neither is given as a value.", "Part of Sc 3d lies far down, among the s bands, which pull its lower mark down to −6.0 eV, and can pull its centre too, which comes out at −1.49 eV, so neither is given as a value.", "The remaining notes are on the crystal's structure and ground state.", "Each spin is spread over several atoms or lies between them. The spin density's absolute value adds up to 0.78 μB per formula unit, and the moments within atomic spheres, without their signs, to 0.14. The state that counts as parallel spins has a net moment of 0.98 μB per formula unit."]}, "run_times": {"this_property": ["Our DFT code, r²SCAN single point with density of states (20 atoms, 7×7×7 k-mesh, 12×12×12 k-mesh for the density of states, spin-polarised): 2.7 min on 16 vCPUs (Intel Xeon)."]}}